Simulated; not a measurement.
{"formula": "SrRh3As2", "space_group": "C2/m", "property": "plasma frequency and Fermi velocity", "method": {"name": "r²SCAN", "program": "The DFT code and BoltzTraP2 26.3.1", "known_error": "In our tests on 28 metals, its plasma frequencies missed the measured ones by 13% in the median and were mostly too high, most of all in the magnets Fe and FeSn, at 1.7 and 2.6 times the measured."}, "notes": ["BoltzTraP2 interpolated the bands from 1527 irreducible k-points. The sums over the Fermi surface are at 300 K, without spin–orbit coupling. The plasma frequency is Drude's, unscreened. All electrons are taken to have one mean free path λ, which isn't calculated. Correlations that make electrons heavier are left out."], "values": {"plasma_frequency_eV": 2.32, "rms_fermi_velocity_1e5_m_per_s": 2.85, "resistivity_times_mean_free_path_1e-16_ohm_m2": 28.4, "lowest_plasma_frequency_eV": 1.38, "highest_plasma_frequency_eV": 3.06, "resistivity_times_mean_free_path_along_best_axis_1e-16_ohm_m2": 16.3, "resistivity_times_mean_free_path_along_worst_axis_1e-16_ohm_m2": 71.7}, "structure": {"cell": {"a": 16.427, "b": 4.018, "c": 10.015, "beta": 107.32}, "sites": [["Sr", "2a", 0, 0, 0], ["Sr", "4i", 0.1582, 0, 0.7], ["Rh", "2d", 0, 0.5, 0.5], ["Rh", "4i", 0.043, 0, 0.3289], ["Rh", "4i", 0.2181, 0, 0.3975], ["Rh", "4i", 0.3197, 0, 0.0357], ["Rh", "4i", 0.3716, 0, 0.7876], ["As", "4i", 0.1955, 0, 0.1296], ["As", "4i", 0.3615, 0, 0.5459], ["As", "4i", 0.4638, 0, 0.2228]], "relaxed_in": "r²SCAN", "starting_structure": "a calculated one from the Alexandria database"}, "ground_state": {"method": "r²SCAN", "program": "dft", "energy_above_hull_meV_per_atom": 3, "magnetic_order": "none"}, "notes_on_the_results": {"notes": ["The plasma frequency is 3.06 eV along b, 2.22 along a and 1.38 normal to the ab plane, with a root mean square of 2.32. On their own k-mesh, these sums have 0.44 states per eV and atom at the Fermi level.", "The resistivity times λ is 16.3 × 10⁻¹⁶ Ω m² along b, 32.8 at 3° from a and 71.7 at 3° from the normal to the ab plane, with a harmonic mean of 28.4."]}, "run_times": {"this_property": ["r²SCAN single point with band energies, 8 runs (18 atoms, 144 k-points): from 20 s (bands at 82 k-points) to 73 s (bands at 764 k-points) on 16 vCPUs, summing to 6.1 min.", "BoltzTraP2, band interpolation and Boltzmann transport, 4 runs (18 atoms, 8 bands): from 4 s (82 irreducible k-points) to 15 s (1,527 irreducible k-points) on 4 vCPUs (AMD EPYC), summing to 27 s.", "Together these used 99 vCPU-minutes."]}}